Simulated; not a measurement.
{"formula": "RbHgF3", "space_group": "Pm-3m", "property": "large polarons", "method": {"name": "r²SCAN, by Fröhlich's model and Feynman's solution of it, from the band masses, the Born charges and the vibrations at Γ", "program": "dft", "known_error": "In our tests on six simple semiconductors and halides, the electrons' coupling lay within 20% of the value that follows from measurements in five (listed by Devreese, arXiv:cond-mat/0004497) and was half of it in CuCl (whose measured phonon we took from memory), and holes, edges of d or f bands and compounds of Pb, Bi or Po weren't tested."}, "notes": ["Spin–orbit coupling is left out. Where an edge is made of the levels of Hg, other than s levels, it can change that carrier's mass severalfold, and the other values change with the mass.", "Masses are in electron masses, at the polar phonons' energy from each band edge, and α is the Fröhlich coupling. The model leaves out short-range forces, which can trap a carrier whatever its α.", "The remaining notes are on the crystal's structure and ground state.", "A real form can lie above another if it is made at high pressure or temperature. DFT can also misrank two forms, as r²SCAN puts rutile above anatase, and hcp Co above bcc.", "The gap of a halide in r²SCAN is typically 25 to 35% too narrow, by our tests.", "With spin–orbit coupling a gap in r²SCAN is usually too narrow, so it needn't be nearer the real one than the gap without."], "caution": "Some of these results are doubtful; see the notes after them.", "values": {"electron_frohlich_coupling": 5.1, "electron_polaron_binding_meV": 133, "electron_polaron_mass_m_e": 1.5, "hole_frohlich_coupling": null, "hole_polaron_binding_meV": null, "hole_polaron_mass_m_e": null, "mean_longitudinal_polar_phonon_meV": 24}, "structure": {"cell": {"a": 4.539}, "sites": [["Rb", "1a", 0, 0, 0], ["Hg", "1b", 0.5, 0.5, 0.5], ["F", "3c", 0, 0.5, 0.5]], "relaxed_in": "r²SCAN", "starting_structure": "a measured one from the Crystallography Open Database"}, "ground_state": {"method": "r²SCAN", "program": "dft", "energy_above_hull_meV_per_atom": 11, "magnetic_order": "none"}, "notes_on_the_results": {"notes": ["ε∞ is 2.76 and ε₀ is too large to be sure of, and 1/ε∞ − 1/ε₀, as a mean over directions, is 0.340. The longitudinal polar modes that screen most lie between 19 and 55 meV.", "Electrons, at Γ: the conductivity mass is 0.37, and α uses ⟨√m⟩² = 0.37. Summed over the polar modes, α is 5.10, and with a mean phonon of 24 meV the length √(ħ/2mω) is 20.7 Å. The polaron is bound by 133 meV, and its mass is 1.5.", "Holes, at R: the conductivity mass is 0.85, and α uses ⟨√m⟩² = 1.4, over 2 bands. Summed over the polar modes, α is 9.98, and with a mean phonon of 24 meV the length √(ħ/2mω) is 10.6 Å. The polaron is bound by 326 meV, and its mass is 190. With the band's anisotropy, the coupling is taken to add to the polaron's mass as α = 11.47 would in a round band. The bands' mixing, which is left out, would make the polaron heavier. By direction and band, the masses run from about 0.41 to 19 or more, so one mass stands for them only roughly. The polaron's binding and mass are unsure, since so strongly coupled a carrier may well trap itself and hop, which a large polaron's model doesn't describe. None of these numbers for the holes counts as a value, since in r²SCAN another valley at M, or a flat stretch of the band, lies within 0.05 eV of their edge, and the model leaves that out.", "The lowest vibration at Γ, at 25 cm⁻¹, is too near zero to tell whether the crystal would distort.", "With so narrow a calculated gap, ε∞ and a light band's mass can be far off, and the polarons' values with them.", "The remaining notes are on the crystal's structure and ground state.", "The crystal lies 11 meV per atom above another structure of this formula, one built by analogy with a form of KCdF₃, in space group Pnma."]}, "run_times": {"this_property": ["r²SCAN DFPT Γ-point phonons, permittivity and Born charges with their ground state (5 atoms, 5×5×5 k-mesh, further k-points of its own for the field's response): 20 s on 4 vCPUs (AMD EPYC).", "r²SCAN single point with band energies, 3 runs (5 atoms, 5×5×5 k-mesh): from 3 s (bands at 18 k-points) to 5 s (bands at 49 k-points) on 4 vCPUs (AMD EPYC), summing to 13 s.", "Together these used 2.2 vCPU-minutes."]}}